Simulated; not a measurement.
{"formula": "CaGeN2", "space_group": "I-42d", "property": "electric field gradients and quadrupole couplings", "method": {"name": "r²SCAN", "program": "dft", "known_error": "In our tests on 74 crystals, 83 quadrupole couplings of various elements lay typically 10% from the measured ones, and within 25% four times in five, though small ones can be far off."}, "notes": ["The gradients are for atoms at rest. Vzz is the tensor's principal value of largest size. A coupling is the size of eQVzz/h, for the isotope's tabulated quadrupole moment Q (Stone, IAEA, INDC(NDS)-0833, 2021).", "The remaining notes are on the crystal's structure and ground state.", "The gap in r²SCAN is typically 20 to 30% too narrow, by our tests."], "values": {"sites": {"Ca": {"Vzz_1e21_V_per_m2": 5.38, "asymmetry": 0.0, "isotope": "43Ca", "quadrupole_coupling_size_MHz": 5.31, "highest_NQR_line_MHz": 1.14}, "Ge": {"Vzz_1e21_V_per_m2": 5.08, "asymmetry": 0.0, "isotope": "73Ge", "quadrupole_coupling_size_MHz": 24.1, "highest_NQR_line_MHz": 4.02}, "N": {"Vzz_1e21_V_per_m2": 4.2, "asymmetry": 0.29, "Vzz_axis": "at 31° to its shortest bond (to Ge)", "isotope": "14N", "quadrupole_coupling_size_MHz": 2.08, "highest_NQR_line_MHz": 1.71}}}, "structure": {"cell": {"a": 5.419, "c": 7.158}, "sites": [["Ca", "4a", 0, 0, 0], ["Ge", "4b", 0, 0, 0.5], ["N", "8d", 0.3295, 0.25, 0.125]], "relaxed_in": "r²SCAN", "starting_structure": "a calculated one from the Materials Project"}, "ground_state": {"method": "r²SCAN", "program": "dft", "energy_above_hull_meV_per_atom": 0, "magnetic_order": "none"}, "notes_on_the_results": {"notes": ["By Löwdin's projections, N's p orbital along the axis of Vzz holds 1.32 electrons, and the two across it 1.54 each on average. These counts move charge from anions to cations, so they compare only between sites with like neighbours, and to about 0.03 electron. They can explain a change of tens of percent in a gradient, but no smaller one."]}, "run_times": {"this_property": ["r²SCAN single point with electric field gradients (8 atoms, 7×7×7 k-mesh): 9 s on 4 vCPUs (Intel Xeon).", "r²SCAN single point (8 atoms, 7×7×7 k-mesh): 5 s on 4 vCPUs (AMD EPYC).", "Together these used 56 vCPU-seconds."]}}